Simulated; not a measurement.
{"formula": "C13H11FeN2O9", "space_group": "P-1", "property": "magnetic ground state among collinear orders", "method": {"name": "r²SCAN+rVV10", "program": "dft", "known_error": "On insulators without a U in our tests, it told rightly whether a magnet has a net moment or is an antiferromagnet in 124 of 135, missed measured ordered moments by 0.4 μB on average, and gave an order to 9 of 22 that really have none. Its competing phases and elements may have used any of our builds. Put on one zero, their energies agreed within 0.13 meV per atom in nine of ten, but about one magnetic run in fifty ended in another state."}, "notes": ["The moments are spins alone, and a site's is that within a sphere whose radius is about 0.4 of its atom's shortest bond.", "A label such as N1 counts that element's sites, in the structure's order.", "Without a U, the gap in r²SCAN+rVV10 of a compound with moments on an open d shell can be several times too narrow."], "caution": "Some of these results are doubtful; see the notes after them.", "values": {"magnetic_order": "antiferromagnetic", "kind_of_order_is_decided_in_this_method": false, "net_moment_μB_per_formula_unit": 0.0, "site_moments_μB": {"N1": [0.05, -0.05], "Fe": [3.89, -3.89], "O1": [0.09, -0.09], "O2": [0.04, -0.04], "O4": [0.08, -0.08], "O6": [0.08, -0.08], "O7": [0.08, -0.08]}, "list_of_orders": [{"order": "the ground state's order (spins opposed in none of the Fe–Fe pairs at 6.52 Å, all at 7.56 Å, none at 7.65 Å and all at 7.96 Å)", "energy_meV_per_magnetic_atom": -0.2}, {"order": "spins opposed in none of the Fe–Fe pairs at 6.52 Å, none at 7.56 Å, all at 7.65 Å and all at 7.96 Å", "energy_meV_per_magnetic_atom": -0.2}, {"order": "spins opposed in none of the Fe–Fe pairs at 6.52 Å, none at 7.56 Å, all at 7.65 Å and none at 7.96 Å", "energy_meV_per_magnetic_atom": -0.2}, {"order": "spins opposed in none of the Fe–Fe pairs at 6.52 Å, all at 7.56 Å, none at 7.65 Å and none at 7.96 Å", "energy_meV_per_magnetic_atom": -0.1}, {"order": "spins opposed in all of the Fe–Fe pairs at 6.52 Å, all at 7.56 Å, none at 7.65 Å and none at 7.96 Å", "energy_meV_per_magnetic_atom": -0.1}, {"order": "parallel spins", "energy_meV_per_magnetic_atom": 0}]}, "structure": {"cell": {"a": 6.525, "b": 7.655, "c": 15.095, "alpha": 101.66, "beta": 95.67, "gamma": 105.09}, "sites": [["N", "2i", -0.0129, 0.4408, 0.1441], ["N", "2i", 0.1895, 0.8355, 0.4639], ["H", "2i", 0.0407, 0.8996, 0.081], ["H", "2i", 0.0318, 0.0639, 0.771], ["H", "2i", 0.1086, 0.2422, 0.28], ["H", "2i", 0.1994, 0.1114, 0.4874], ["H", "2i", 0.2637, 0.2314, 0.8136], ["H", "2i", 0.2418, 0.1658, 0.2079], ["H", "2i", 0.2981, 0.3594, 0.987], ["H", "2i", 0.3562, 0.931, 1.0019], ["H", "2i", 0.4018, 0.1874, 0.6475], ["H", "2i", 0.3954, 0.6134, 0.601], ["H", "2i", 0.503, 0.9331, 0.7057], ["Fe", "2i", 0.0062, 0.6216, 0.2697], ["C", "2i", 0.0318, 0.8018, 0.017], ["C", "2i", 0.1567, 0.3413, 0.0201], ["C", "2i", 0.1577, 0.4624, 0.102], ["C", "2i", 0.1938, 0.6946, 0.8898], ["C", "2i", 0.1837, 0.4991, 0.4319], ["C", "2i", 0.2103, 0.8205, 0.9723], ["C", "2i", 0.2436, 0.6929, 0.4919], ["C", "2i", 0.2471, 0.0094, 0.5183], ["C", "2i", 0.3612, 0.6902, 0.8281], ["C", "2i", 0.3567, 0.7289, 0.5796], ["C", "2i", 0.3589, 0.047, 0.6054], ["C", "2i", 0.3392, 0.6279, 0.1538], ["C", "2i", 0.4147, 0.9053, 0.6374], ["O", "2i", 0.0708, 0.815, 0.3842], ["O", "2i", 0.1154, 0.1982, 0.7787], ["O", "2i", 0.1041, 0.1362, 0.2308], ["O", "2i", 0.1128, 0.4719, 0.3459], ["O", "2i", 0.2092, 0.3751, 0.4683], ["O", "2i", 0.2997, 0.5581, 0.755], ["O", "2i", 0.2997, 0.7151, 0.2287], ["O", "2i", 0.4614, 0.1915, 0.1501], ["O", "2i", 0.4915, 0.3305, 0.878]], "relaxed_in": "r²SCAN+rVV10", "starting_structure": "a measured one from the Crystallography Open Database"}, "ground_state": {"method": "r²SCAN+rVV10", "program": "dft", "energy_above_hull_meV_per_atom": 226}, "notes_on_the_results": {"notes": ["By their coarse meshes of k-points, the list's energies can be several meV off.", "The lowest orders that were compared lie within 1 meV per magnetic atom of each other, so in this method the crystal would order only below about 10 K, if at all, unless other pairs of spins couple more strongly.", "The magnetic order is undecided, since the lowest states are too close to rank with confidence. One of them has a net moment of 5.0 μB per formula unit, and the values are for another. Spins are parallel out to 6.52 Å, and opposed in all of the Fe–Fe pairs at 7.56 Å and in none at 7.65 Å. The spins form alternating (001) layers, 6.7 to 7.9 Å apart. With its spins parallel, the net moment is 5.00 μB per formula unit, which counts the spin outside the spheres too.", "This is the lowest state found from 17 collinear starts. The list's distances and energies, per Fe, are from rougher runs with fewer k-points, on the structure relaxed from parallel spins. With the full k-points, and relaxed only where that promised a gain, this state lies 0.2 meV per Fe below parallel spins. Relaxing this order promised next to no gain, so its structure is the one to which the parallel start relaxed. The gap depends on the order: in r²SCAN+rVV10 and on the same k-points, another state, with a net moment of 5.0 μB per formula unit, has a gap that is 0.06 eV narrower. The list leaves out further states, from −0.1 up."]}}